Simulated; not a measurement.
{"formula": "Y4ZrCo5", "space_group": "P4/mmm", "property": "relaxed structure and formation energy", "method": {"name": "r²SCAN", "program": "dft", "known_error": "On magnetic metals in our tests, it missed measured formation enthalpies by 0.08 eV per atom and volumes by 2% on average. Its competing phases and elements may have used any of our builds. Put on one zero, their energies agreed within 0.13 meV per atom in nine of ten, but about one magnetic run in fifty ended in another state."}, "notes": ["A learned potential took the relaxation's first steps, and DFT finished it. No distortion of lower symmetry was looked for, except any that an order of spins or orbitals brings, so the crystal may be unstable against one.", "The hull is built from a list of measured and predicted phases of these elements, in the same method. Most of those were relaxed by a learned potential and then loosely by DFT, which in a few left the potential's cell as it was.", "In our tests the cohesive energies of 22 transition metals missed by 0.4 eV per atom on average, and a compound carries its elements' errors in proportion.", "The states at the Fermi level are averaged over about 0.1 eV.", "A label such as Y1 counts that element's sites, in the structure's order.", "The formation energy is relative to hcp Y (ferromagnetic in r²SCAN, unlike the real metal; the moments lower that metal by about 40 meV per Y atom), ω-Zr (lower in r²SCAN than its usual form) and ferromagnetic fcc Co (lower in r²SCAN than its usual form).", "Our list of phases has no other structure of this formula, so none was compared.", "r²SCAN puts the magnetic metals Cr, Fe and Co too low in energy beside many of their compounds, so one that has been made can seem unstable, most of all where that element is among its competing phases. In our tests, the formation energies of CoSb, Co₂P, Zr₂Co, HfCo₂, FeGe, FeSi and Cr₃Si lay about 0.1 to 0.2 eV per atom above measured ones, but those of Pt's alloys with Cr or Fe (CrPt₃, FePt, FePt₃ and Fe₃Pt) lay about as far below.", "r²SCAN can give a metal moments that are too large, or that the real one lacks, and can choose the wrong order."], "values": {"formation_energy_eV_per_atom": -0.139, "energy_above_hull_meV_per_atom": 17, "cohesive_energy_eV_per_atom": 4.72, "band_gap_eV": 0.0, "states_at_fermi_level_per_eV_per_atom": 0.43, "unenhanced_sommerfeld_coefficient_mJ_per_K2_per_mol_of_atoms": 1.0, "density_g_per_cm3": 6.56, "volume_Å3_per_atom": 18.76, "magnetic_order": "antiferromagnetic", "kind_of_order_is_decided_in_this_method": true, "net_moment_μB_per_formula_unit": 0.0, "dimensions_of_bonding": 3, "is_polar": false, "nearest_neighbours_Å": {"Zr–Co": 2.76, "Y–Co": 2.89}, "neighbours": {"Y1": "8 Co (4 at 2.89 and 4 at 3.03 Å), 1 Zr at 3.32 Å and 5 Y (4 at 3.34 and 1 at 3.39 Å)", "Y2": "8 Co (4 at 2.91 and 4 at 2.92 Å) and 6 Y (4 at 3.34, 1 at 3.39 and 1 at 3.40 Å)", "Zr": "8 Co at 2.76 Å, 2 Y at 3.32 Å and 4 Zr at 3.34 Å", "Co1": "8 Y at 2.91 Å and 6 Co (4 at 3.34 and 2 at 3.43 Å)", "Co2": "4 Zr at 2.76 Å, 5 Co (1 at 2.85 and 4 at 3.34 Å) and 4 Y at 3.03 Å", "Co3": "8 Y (4 at 2.89 and 4 at 2.92 Å) and 5 Co (4 at 3.34 and 1 at 3.43 Å)"}, "lowest_mixture_of_other_formulas": [{"formula": "YCo", "space_group": "R-3m", "share_of_atoms": 0.8, "formation_energy_eV_per_atom": -0.116, "structure_is_from": "the Materials Project"}, {"formula": "ZrCo", "space_group": "Pm-3m", "share_of_atoms": 0.2, "formation_energy_eV_per_atom": -0.318, "structure_is_from": "the Materials Project"}], "energy_above_that_mixture_meV_per_atom": 17}, "structure": {"cell": {"a": 3.338, "c": 16.842}, "sites": [["Y", "2g", 0, 0, 0.1974], ["Y", "2g", 0, 0, 0.399], ["Zr", "1a", 0, 0, 0], ["Co", "1d", 0.5, 0.5, 0.5], ["Co", "2h", 0.5, 0.5, 0.0846], ["Co", "2h", 0.5, 0.5, 0.2965]], "relaxed_in": "r²SCAN", "before_relaxation": {"source": "a guess, made by putting other elements into a known structure and scaling its cell", "space_group": "P4/mmm", "cell": {"a": 3.262, "c": 16.877}, "sites": [["Y", "2g", 0, 0, 0.1967], ["Y", "2g", 0, 0, 0.3987], ["Zr", "1a", 0, 0, 0], ["Co", "1d", 0.5, 0.5, 0.5], ["Co", "2h", 0.5, 0.5, 0.088], ["Co", "2h", 0.5, 0.5, 0.2965]]}}, "run_times": {"relaxation_and_ground_state": ["The learned potential PET-OMat, first guess at the structure, which DFT may not use (10 atoms): 12 s on 4 vCPUs (AMD EPYC).", "r²SCAN single point, 2 runs (10 atoms, spin-polarised): 32 s (50 k-points) and 64 s (288 k-points, light settings) on 4 vCPUs (AMD EPYC).", "r²SCAN single point, 4 runs (20 atoms, 144 k-points, spin-polarised, light settings): 17 s to 3.3 min each on 16 vCPUs (AMD EPYC), summing to 9.0 min.", "r²SCAN relaxation, 4 runs (spin-polarised): from 15 s (10 atoms, 256 k-points, 5 steps) to 36 s (20 atoms, 108 k-points, 5 steps) on 16 vCPUs (AMD EPYC), summing to 98 s.", "r²SCAN single point, 8 runs (10 atoms, light settings): from 13 s (288 k-points) to 42 s (288 k-points, spin-polarised) on 4 vCPUs (AMD EPYC), summing to 3.5 min.", "r²SCAN single point, 19 runs (spin-polarised): from 13 s (10 atoms, 484 k-points) to 63 s (40 atoms, 108 k-points, light settings) on 16 vCPUs (AMD EPYC), summing to 7.1 min.", "r²SCAN single point with band energies (20 atoms, 242 k-points, bands at 108 k-points, spin-polarised): 66 s on 16 vCPUs (AMD EPYC).", "Together these used 5.4 vCPU-hours."]}}